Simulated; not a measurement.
{"formula": "Cu4AgBi", "space_group": "F-43m", "property": "plasma frequency and Fermi velocity", "method": {"name": "r²SCAN", "program": "The DFT code and BoltzTraP2 26.3.1", "known_error": "In our tests on 28 metals, its plasma frequencies missed the measured ones by 13% in the median and were mostly too high, most of all in the magnets Fe and FeSn, at 1.7 and 2.6 times the measured."}, "notes": ["BoltzTraP2 interpolated the bands from 511 irreducible k-points. The sums over the Fermi surface are at 300 K, without spin–orbit coupling. The plasma frequency is Drude's, unscreened. All electrons are taken to have one mean free path λ, which isn't calculated. Correlations that make electrons heavier are left out."], "values": {"plasma_frequency_eV": 4.66, "rms_fermi_velocity_1e5_m_per_s": 8.66, "resistivity_times_mean_free_path_1e-16_ohm_m2": 20.4}, "structure": {"cell": {"a": 7.12}, "sites": [["Cu", "16e", 0.6259, 0.6259, 0.6259], ["Ag", "4a", 0, 0, 0], ["Bi", "4c", 0.25, 0.25, 0.25]], "relaxed_in": "r²SCAN", "starting_structure": "a calculated one from the Alexandria database"}, "ground_state": {"method": "r²SCAN", "program": "dft", "energy_above_hull_meV_per_atom": 131, "magnetic_order": "none"}, "notes_on_the_results": {"notes": ["On their own k-mesh, these sums have 0.17 states per eV and atom at the Fermi level."]}, "run_times": {"this_property": ["r²SCAN single point with band energies, 6 runs (6 atoms, 8×8×8 k-mesh): from 6 s (bands at 35 k-points) to 60 s (bands at 320 k-points) on 4 vCPUs, summing to 3.9 min.", "r²SCAN single point with band energies (6 atoms, 8×8×8 k-mesh, bands at 511 k-points): 11 s on 16 vCPUs (AMD EPYC).", "BoltzTraP2, band interpolation and Boltzmann transport, 4 runs (6 atoms, 4 bands): from 10 s (84 irreducible k-points) to 18 s (511 irreducible k-points) on 4 vCPUs (AMD EPYC), summing to 49 s.", "Together these used 22 vCPU-minutes."]}}